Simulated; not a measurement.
{"formula": "MnZnGe", "space_group": "I4/mmm", "property": "altermagnetism and spin splitting", "method": {"name": "r²SCAN", "program": "dft", "known_error": "Its classing of a given order agreed with a second analysis for all 137 antiferromagnets in our tests, so it is as sure as the calculated order and structure."}, "notes": ["In the calculated order, spins are opposed in half of the Mn–Mn pairs at 2.76 Å and in half at 3.90 Å. The real crystal's pattern can be another.", "The remaining notes are on the crystal's structure and ground state.", "r²SCAN can give a metal moments that are too large, or that the real one lacks, and can choose the wrong order.", "r²SCAN's large moments on Mn made several metals' volumes over 5% too large in our tests."], "caution": "The crystal's structure or ground state is in some doubt; see the notes after the results.", "structure": {"cell": {"a": 3.9, "c": 12.176}, "sites": [["Mn", "4c", 0, 0.5, 0], ["Zn", "4e", 0, 0, 0.1545], ["Ge", "4e", 0, 0, 0.3598]], "relaxed_in": "r²SCAN", "starting_structure": "a calculated one from the Alexandria database"}, "values": {"is_altermagnet": false, "largest_spin_moment_within_a_sphere_μB": 3.29, "best_other_order_less_best_altermagnet_meV_per_magnetic_atom": -108}, "ground_state": {"method": "r²SCAN", "program": "dft", "energy_above_hull_meV_per_atom": 30, "magnetic_order": "antiferromagnetic"}, "notes_on_the_results": {"notes": ["It isn't an altermagnet, since a translation takes one spin's atoms to the other's, which makes the two spins' bands the same at every k-point. Of the orders that were searched, the best altermagnet lies 108 meV per Mn higher. That compares the best order of each sort on the structure and k-points of the search's rougher runs, and so leaves out what each gains by relaxing.", "The remaining notes are on the crystal's structure and ground state.", "In its magnetic order, a distortion shifts atoms by up to 0.04 Å, which is averaged out in the structure that is given."]}}